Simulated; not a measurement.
{"defect": "a regular O atom, as a place where a carrier may trap itself", "place": "4.6 Å into the amorphous HfO₂ from interface 2, amorphous HfO₂ over amorphous SiO₂", "stack": "amorphous HfO₂ on amorphous SiO₂", "series": ["regular sites of one stack as traps, in a stack of amorphous HfO₂ on amorphous SiO₂"], "model": "The clean cell has 225 atoms and is 11.0 × 11.0 Å in the plane. It repeats 12 Å of amorphous HfO₂ and 12 Å of amorphous SiO₂, with no vacuum. The periodic stack has 12 Å of amorphous HfO₂ and 12 Å of amorphous SiO₂, with two abrupt interfaces and no hydrogen. Both glasses were melted and quenched together, with walls to keep their cations from mixing, on the learned potential NEP89, and then annealed on the learned potential PET-MAD, while a restraint kept the layers from polarising along the normal. This one was chosen from 12 that r²SCAN relaxed, by their energies, gaps, built-in fields and odd coordinations. r²SCAN aged it by keeping whichever of 441 local disturbances lowered it, and relaxed its atoms and its period at a fixed area. It is one model of many possible local structures.", "method": "Plane-wave PAW DFT in our DFT code, with waves that fade out about a cutoff of 510 eV and end at 561, the one k-point (¼, ¼, ¼) and 0.01 eV of Gaussian smearing. The meta-GGA r²SCAN and the screened hybrid HSE06 each relaxed all the atoms, at a fixed lattice. The learned potential PET-MAD, which knows no charge, relaxed 40 starts near this site and proposed 8 forms. Rough neutral single points, and then the relaxed states' orbitals, suggested which charges could be stable with the Fermi level between about -0.3 and 5.8 eV on HSE06's scale below. No charge past ±4 was tried, nor past ±2 in a cell that differs from the clean one only by an O atom or an added H. r²SCAN relaxed the likeliest forms, and some that were built by rule, with the charge +2, +1 or 0. In each charge that it held, it also relaxed any new form among the lowest two that another learned potential found from those forms and 32 or more distortions. That search had two rounds, whose starts and forms are counted together, repeats included. The second had more and other distortions, and handed up to twice as many forms to r²SCAN. In the end, in the model of the images, one Gaussian and its dipole were replaced, unless that gave a lower energy, by three Gaussian charges of either sign, at the defect's centre and 4 Å above and below it, which add up to its own and are fitted to the far atoms' potential. The forms were then ranked again. HSE06 relaxed the lowest of them and further starts, with the charge +3, +2, +1 or 0. Each charge's lowest state was then solved again, in every functional, with a free spin and a search for lower electronic states. A charge counts only if it stays at the defect. Its periodic images are removed by this study's own solution of Komsa and Pasquarello's model, with a Gaussian charge and a fitted dipole between layers of calculated permittivity, lined up at the far atoms. As a check, HSE06 relaxed each state again in a cell of twice the area, without that search. A layer's band edges are calculated apart, in the same functional on a k-mesh, and lined up by the potential at its inner atoms. They are the bulk material's, and lack a thin layer's confinement, though a monolayer's are those of the lone sheet. A crystal's have r²SCAN's shift from spin–orbit coupling, which nothing else has, and a glass's lie in the tails of its bands. No energy has vibrations or temperature.", "known_errors": "Against 10 measured levels of dangling bonds at Si and SiC under SiO₂, HSE06 was 0.58 eV off on average (28% of the gap). That failed our check, as it did no better between like cases than predicting no change. On Si its +1/0 levels were on average 0.31 eV too low (28%), and its 0/−1 levels 0.13 eV too high (12%). On SiC those of a C adatom over a second-layer C, which may not be the measured centre, were 2.01 eV too high (62%). Against 46 measured levels of main-group defects in bulk crystals, placed in the middle of such stacks' channels, HSE06 gave a value for 43, and was 0.13 eV off on average (7% of the gap). That missed our marks, but beat predicting no change between like cases. Against 24 measured levels of transition metals placed likewise, HSE06 was 0.18 eV off on average (13% of the gap). That passed our check. Against 9 measured levels in insulators, which are less surely assigned, HSE06 gave a value for 7, and was 0.54 eV off on average (8% of the insulator's calculated gap), mostly too low. That missed our marks, but beat predicting no change between like cases. Against 36 measured valence offsets at insulators, HSE06 was 0.73 eV off on average (36% of their size), mostly too low. That missed our marks, but beat predicting no change between like cases. HSE06's isotropic hyperfine couplings were a median of 22% from 9 measured ones. That missed our marks, but beat predicting no change between like cases. This stack's HSE06 barrier for holes from amorphous HfO₂ into amorphous SiO₂, as a mean over its interfaces, is 0.37 eV (36%) under the median of 2 laboratories' measurements. A 4×4 k-mesh moved r²SCAN's formation energies of seven defects by up to 0.03 eV (about 1%) in a stack on Si that is 12 Å wide, and a Si vacancy's by 0.18 eV (about 5%) in one of 11 Å. The search for forms had one round unless the method says two, and it can miss a lower one, above all in a glass. After one round, a harder search put some charge over 0.1 eV lower in r²SCAN in 18 of 70 random defects, by 0.55 eV on average (19% of those formation energies) and up to 1.3. After two, a third round did so in 8 of 50 others, by 0.47 eV on average (23% of those formation energies) and up to 1.0. A state with fewer than two unpaired electrons had our DFT code's light search for lower electronic states, and its standard one lowered none of 180 such states. In 139 defects, VASP's r²SCAN levels on the same structures differed by 0.02 eV on average (0.8% of the first layer's HSE06 gap).", "notes": ["In HSE06's charge +3 and +2 every held start rebonded, so that the defect left the site at which it was made, or spread into the glass. A level to a charge that stayed includes that rearrangement, which needn't be undone when the carrier returns.", "The clean stack has this site as it stands, so the formation energies are only those of charging or reshaping it.", "A level within about 1 eV of an edge of amorphous HfO₂ may be that of a carrier which the glass traps by itself, beside the defect."], "conventions": "Edges, levels and orbitals count from each functional's own valence edge of amorphous HfO₂, where that layer comes nearest to the defect. A formation energy has the Fermi level there. Atoms keep their numbers in the clean stack. The near atoms' places count from the defect's centre, with z across the layers. Each is at its periodic image nearest that, so a bond may cross the cell's edge. An IAO charge is an atom's charge in our DFT code's intrinsic atomic orbitals. A distortion includes any shift of whole layers against each other, which so small a cell can exaggerate.", "the_site_in_the_clean_stack_in_HSE06": {"atoms": [{"atom": "O186", "bonds_angstrom": ["Hf 1.970", "Hf 1.998"], "bond_angles_degrees": [150.9], "iao_charge": -0.75}]}, "band_edges_eV": {"HSE06": {"amorphous HfO₂": {"valence": 0.0, "conduction": 5.55}, "amorphous SiO₂": {"valence": -0.54, "conduction": 6.93}}, "HISS": {"amorphous HfO₂": {"valence": 0.0, "conduction": 6.36}, "amorphous SiO₂": {"valence": -0.66, "conduction": 7.89}}, "TASK": {"amorphous HfO₂": {"valence": 0.0, "conduction": 5.32}, "amorphous SiO₂": {"valence": -0.56, "conduction": 7.94}}, "r²SCAN": {"amorphous HfO₂": {"valence": 0.0, "conduction": 4.44}, "amorphous SiO₂": {"valence": -0.46, "conduction": 5.9}}}, "lowest held charges as the Fermi level rises through the gap of amorphous HfO₂": {"HSE06": ["+3", "+2", "0"], "HISS": ["+3", "+2", "0"], "TASK": ["+3", "+2", "0"], "r²SCAN": ["0"]}, "charge_transition_levels": [{"charges": "+3/+2", "eV": {"HSE06": 0.69, "HISS": 1.14, "TASK": 0.12}, "against amorphous HfO₂": {"in the gap": ["HSE06", "HISS", "TASK"]}, "in_HSE06": {"both_charges_can_be_the_lowest": true, "mass_weighted_distortion_angstrom_root_u": 14.8, "note": "The two charges differ in their bonds, so the distortion and any relaxation energy include that rebonding, which may have a barrier.", "from the edges of amorphous HfO₂, eV": {"over_valence": 0.69, "under_conduction": 4.87}, "from the edges of amorphous SiO₂, eV": {"over_valence": 1.23, "under_conduction": 6.24}, "at the fixed atoms of charge +3": {"vertical_level_eV": 2.45, "relaxation_energy_eV": 1.77}, "eV in a cell of twice the area": 0.85}}, {"charges": "+2/+1", "eV": {"HSE06": 1.22, "HISS": 1.58, "TASK": 0.56}, "against amorphous HfO₂": {"in the gap": ["HSE06", "HISS", "TASK"]}, "in_HSE06": {"both_charges_can_be_the_lowest": false, "mass_weighted_distortion_angstrom_root_u": 12.6, "note": "The two charges differ in their bonds, so the distortion and any relaxation energy include that rebonding, which may have a barrier.", "from the edges of amorphous HfO₂, eV": {"over_valence": 1.22, "under_conduction": 4.33}, "from the edges of amorphous SiO₂, eV": {"over_valence": 1.77, "under_conduction": 5.7}, "at the fixed atoms of charge +2": {"vertical_level_eV": 5.53}, "eV in a cell of twice the area": 1.07}}, {"charges": "+2/0", "eV": {"HSE06": 0.81, "HISS": 1.24, "TASK": 0.12}, "against amorphous HfO₂": {"in the gap": ["HSE06", "HISS", "TASK"]}, "in_HSE06": {"both_charges_can_be_the_lowest": true, "mass_weighted_distortion_angstrom_root_u": 15.4, "note": "The two charges differ in their bonds, so the distortion and any relaxation energy include that rebonding, which may have a barrier.", "from the edges of amorphous HfO₂, eV": {"over_valence": 0.81, "under_conduction": 4.75}, "from the edges of amorphous SiO₂, eV": {"over_valence": 1.35, "under_conduction": 6.12}, "eV in a cell of twice the area": 0.74}}, {"charges": "+1/0", "eV": {"HSE06": 0.39, "HISS": 0.89, "TASK": -0.31}, "against amorphous HfO₂": {"in the gap": ["HSE06", "HISS"], "under the valence edge": ["TASK"]}, "in_HSE06": {"both_charges_can_be_the_lowest": false, "mass_weighted_distortion_angstrom_root_u": 5.3, "from the edges of amorphous HfO₂, eV": {"over_valence": 0.39, "under_conduction": 5.17}, "from the edges of amorphous SiO₂, eV": {"over_valence": 0.93, "under_conduction": 6.54}, "at the fixed atoms of charge +1": {"vertical_level_eV": 2.04, "relaxation_energy_eV": 1.65}, "eV in a cell of twice the area": 0.41}}], "charge_states": [{"charge": "+3", "formation_energy_eV": {"HSE06": -2.3, "HISS": -3.61}, "in_HSE06": {"net_spin_moment_mu_B": 1, "atoms": [{"atom": "O186", "bonds_angstrom": {"O101": 1.298, "Hf32": 2.258}, "bond_angles_degrees": [115.2], "iao_charge": -0.18, "iao_charge_in_the_clean_stack": -0.75}, {"atom": "O101", "bonds_angstrom": {"O186": 1.298, "Hf38": 2.136, "Hf39": 2.547}, "bond_angles_degrees": [102.3, 124.5, 132.1], "iao_charge": -0.2, "iao_charge_in_the_clean_stack": -0.76}, {"atom": "Hf2", "bonds_angstrom": {"O103": 2.02, "O108": 2.039, "O97": 2.083, "O120": 2.108, "O89": 2.123, "O211": 2.16}, "iao_charge": 1.55, "iao_charge_in_the_clean_stack": 1.54}, {"atom": "O105", "bonds_angstrom": {"Hf31": 2.053, "Hf39": 2.12, "Hf29": 2.257}, "bond_angles_degrees": [107.3, 122.6, 130.0], "iao_charge": -0.79, "iao_charge_in_the_clean_stack": -0.77}, {"atom": "Hf18", "bonds_angstrom": {"O119": 2.03, "O86": 2.085, "O181": 2.095, "O73": 2.103, "O171": 2.115, "O55": 2.144}, "iao_charge": 1.6, "iao_charge_in_the_clean_stack": 1.58}, {"atom": "O84", "bonds_angstrom": {"Hf30": 2.069, "Hf11": 2.108, "Hf39": 2.233}, "bond_angles_degrees": [103.9, 106.2, 137.3], "iao_charge": -0.8, "iao_charge_in_the_clean_stack": -0.79}, {"atom": "Hf28", "bonds_angstrom": {"O75": 2.0, "O216": 2.018, "O115": 2.025, "O183": 2.058, "O92": 2.124, "O212": 2.317}, "iao_charge": 1.58, "iao_charge_in_the_clean_stack": 1.59}, {"atom": "O89", "bonds_angstrom": {"Hf26": 2.077, "Hf2": 2.123, "Hf31": 2.133}, "bond_angles_degrees": [101.3, 109.6, 148.5], "iao_charge": -0.78, "iao_charge_in_the_clean_stack": -0.8}], "new_bonds_angstrom": {"Hf32–O74": 2.67, "Hf39–O105": 2.12, "O101–O186": 1.3}, "broken_bonds_angstrom": {"Hf2–O105": 3.12, "Hf18–O84": 3.74, "Hf28–O89": 3.35, "Hf30–O101": 3.58, "Hf31–O203": 2.87}, "largest_move_of_a_host_atom_angstrom": {"within 5 Å": 1.41, "beyond": 0.56}, "hirshfeld_spins": {"O186": 0.49, "O101": 0.41}, "hyperfine_couplings_MHz": [{"atom": "O186", "isotope": "O-17", "isotropic": -49.7, "principal_values": [-235.6, 40.8, 45.6]}, {"atom": "O101", "isotope": "O-17", "isotropic": -45.9, "principal_values": [-204.2, 31.3, 35.3]}, {"atom": "O84", "isotope": "O-17", "isotropic": -7.5, "principal_values": [-16.3, -3.1, -2.9]}, {"atom": "O221", "isotope": "O-17", "isotropic": -5.3, "principal_values": [-12.4, -1.8, -1.8]}], "localised_orbitals": [{"eV": 1.87, "spin": "down", "filling": 0.0, "share_on_the_near_atoms": 0.95, "largest_shares": {"O186": 0.45, "O101": 0.38}}], "included_correction_for_periodic_images_eV": 0.35, "near_atoms_angstrom": {"O186": [0.02, 0.22, -0.35], "O101": [-0.79, 1.13, 0.1], "Hf38": [-1.09, 0.53, 2.13], "O73": [-0.54, -2.36, 0.55], "O63": [0.59, -1.81, -1.75], "Hf32": [0.47, 0.34, -2.56], "O103": [-2.75, -0.68, -0.65], "Hf15": [-1.53, -2.17, -1.2], "O221": [2.1, 1.21, -1.68], "O202": [2.81, -1.18, -0.21], "Hf37": [1.42, -2.74, 0.24], "O203": [-0.71, 1.88, -2.46], "O187": [-1.38, -0.74, -2.77], "O107": [-0.48, -1.13, 2.95], "O106": [0.52, 1.22, 3.09], "O189": [1.9, -2.07, 2.1], "O84": [-0.9, 3.35, 1.03], "O120": [-3.02, -0.1, 2.19], "Hf39": [-1.38, 3.28, -1.15], "O105": [-3.16, 2.17, -1.5], "Hf31": [-3.18, 0.44, -2.59], "Hf26": [3.93, 0.17, -1.48], "Hf2": [-4.26, 0.04, 0.49], "O97": [-3.85, 2.03, 0.94], "Hf18": [-1.36, -3.98, 1.62], "Hf11": [0.98, 4.28, 1.19], "O55": [-2.53, -3.81, -0.17], "O211": [4.63, 0.51, 0.63], "O171": [-2.66, -2.86, 2.84], "Hf30": [-2.75, 3.5, 1.94], "O183": [3.84, -1.6, -2.53], "O181": [0.44, -4.78, 0.88], "O119": [-0.31, -3.83, 3.35], "O89": [-4.99, 0.16, -1.5], "O115": [-3.84, -1.46, -3.29], "O108": [-5.11, -1.67, 1.23], "Hf29": [-4.84, 3.27, -0.47], "O212": [3.7, -4.03, -3.24], "O86": [-2.2, 5.38, 2.59], "O92": [-5.1, -3.6, -1.68], "Hf28": [5.44, -2.51, -3.44], "O216": [-4.54, -4.1, -4.15], "O75": [5.04, -1.74, -5.24]}}, "change of HSE06's formation energy in a cell of twice the area, eV": -0.03}, {"charge": "+2", "formation_energy_eV": {"HSE06": -1.61, "HISS": -2.47}, "in_HSE06": {"net_spin_moment_mu_B": 0, "atoms": [{"atom": "O186", "bonds_angstrom": {"O101": 1.466, "Hf38": 2.124, "Hf32": 2.279}, "bond_angles_degrees": [70.4, 114.4, 174.7], "iao_charge": -0.44, "iao_charge_in_the_clean_stack": -0.75}, {"atom": "Hf18", "bonds_angstrom": {"O119": 2.039, "O86": 2.066, "O73": 2.089, "O181": 2.1, "O171": 2.103, "O55": 2.147}, "iao_charge": 1.59, "iao_charge_in_the_clean_stack": 1.58}, {"atom": "O84", "bonds_angstrom": {"Hf11": 2.056, "Hf30": 2.096, "Hf39": 2.154}, "bond_angles_degrees": [102.5, 106.9, 146.4], "iao_charge": -0.79, "iao_charge_in_the_clean_stack": -0.79}, {"atom": "Hf30", "bonds_angstrom": {"O97": 2.025, "O64": 2.035, "O86": 2.06, "O84": 2.096, "O109": 2.105, "O82": 2.195}, "iao_charge": 1.54, "iao_charge_in_the_clean_stack": 1.56}, {"atom": "O101", "bonds_angstrom": {"O186": 1.466, "Hf38": 2.138, "Hf39": 2.372, "Hf2": 2.822}, "bond_angles_degrees": [69.4, 90.0, 109.2, 118.7, 123.8, 135.2], "iao_charge": -0.44, "iao_charge_in_the_clean_stack": -0.76}, {"atom": "Hf31", "bonds_angstrom": {"O115": 2.028, "O105": 2.034, "O89": 2.119, "O223": 2.147, "O187": 2.168, "O103": 2.214, "O85": 2.462}, "iao_charge": 1.59, "iao_charge_in_the_clean_stack": 1.58}, {"atom": "O203", "bonds_angstrom": {"Hf32": 1.971, "Hf39": 1.983}, "bond_angles_degrees": [131.0], "iao_charge": -0.75, "iao_charge_in_the_clean_stack": -0.8}], "new_bonds_angstrom": {"Hf2–O101": 2.82, "O101–O186": 1.47}, "broken_bonds_angstrom": {"Hf18–O84": 3.46, "Hf30–O101": 3.03, "Hf31–O203": 3.11}, "largest_move_of_a_host_atom_angstrom": {"within 5 Å": 1.05, "beyond": 0.36}, "localised_orbitals": [{"eV": -0.45, "spin": "both", "filling": 1.0, "share_on_the_near_atoms": 0.65, "largest_shares": {"O101": 0.3, "O186": 0.22, "O105": 0.12, "O84": 0.06}}], "included_correction_for_periodic_images_eV": 0.11, "near_atoms_angstrom": {"O186": [-0.44, 0.46, -0.1], "O101": [-1.59, 1.34, 0.11], "Hf38": [-0.95, 0.48, 1.96], "Hf32": [0.29, 0.37, -2.26], "O63": [0.52, -1.73, -1.63], "O73": [-0.6, -2.32, 0.6], "O221": [1.99, 1.29, -1.6], "Hf15": [-1.59, -2.2, -1.17], "Hf37": [1.38, -2.7, 0.24], "O202": [2.82, -1.16, -0.24], "O203": [-0.88, 1.96, -2.34], "O187": [-1.46, -0.73, -2.74], "O107": [-0.43, -1.14, 2.98], "O103": [-3.01, -0.89, -0.75], "O106": [0.61, 1.19, 3.02], "O189": [1.94, -2.06, 2.08], "O120": [-2.94, -0.11, 2.13], "Hf39": [-1.21, 3.4, -1.02], "O84": [-0.75, 3.63, 1.08], "Hf2": [-4.14, 0.2, 0.47], "O109": [-1.86, 1.97, 3.22], "Hf31": [-3.42, 0.19, -2.64], "O105": [-3.98, 1.56, -1.24], "Hf18": [-1.32, -4.0, 1.62], "O97": [-3.9, 2.14, 1.15], "O55": [-2.53, -3.91, -0.16], "Hf11": [1.15, 4.42, 1.18], "O181": [0.52, -4.65, 0.86], "Hf30": [-2.63, 3.49, 1.98], "O171": [-2.6, -2.87, 2.85], "O119": [-0.27, -3.87, 3.36], "O82": [-3.05, 4.2, -0.05], "O115": [-3.73, -1.67, -3.38], "O85": [-2.38, 0.05, -4.87], "O89": [-5.33, -0.48, -2.01], "O223": [-4.26, 1.52, -4.1], "O86": [-2.2, 5.41, 2.59], "O64": [-4.01, 3.83, 3.44]}}, "change of HSE06's formation energy in a cell of twice the area, eV": 0.13}, {"charge": "+1", "formation_energy_eV": {"HSE06": -0.39, "HISS": -0.89}, "in_HSE06": {"net_spin_moment_mu_B": 1, "atoms": [{"atom": "O186", "bonds_angstrom": {"Hf32": 2.147, "Hf38": 2.149}, "bond_angles_degrees": [162.3], "iao_charge": -0.45, "iao_charge_in_the_clean_stack": -0.75}], "largest_move_of_a_host_atom_angstrom": {"within 5 Å": 0.23, "beyond": 0.08}, "hirshfeld_spins": {"O186": 0.78}, "hyperfine_couplings_MHz": [{"atom": "O186", "isotope": "O-17", "isotropic": -49.3, "principal_values": [-304.4, 77.5, 79.0]}, {"atom": "O101", "isotope": "O-17", "isotropic": -27.1, "principal_values": [-59.3, -11.3, -10.8]}, {"atom": "O63", "isotope": "O-17", "isotropic": -9.9, "principal_values": [-25.6, -2.1, -2.1]}, {"atom": "O73", "isotope": "O-17", "isotropic": -6.6, "principal_values": [-16.2, -2.0, -1.8]}], "localised_orbitals": [{"eV": 1.7, "spin": "down", "filling": 0.0, "share_on_the_near_atoms": 0.95, "largest_shares": {"O186": 0.71}}], "included_correction_for_periodic_images_eV": 0.04, "near_atoms_angstrom": {"O186": [-0.15, 0.15, -0.06], "Hf38": [-0.97, 0.55, 1.89], "Hf32": [0.32, 0.3, -2.15], "O63": [0.55, -1.76, -1.63], "O73": [-0.58, -2.48, 0.57], "O101": [-1.41, 2.14, 0.66], "O221": [2.01, 1.31, -1.65], "Hf15": [-1.59, -2.22, -1.14], "O203": [-1.14, 1.73, -2.15], "O103": [-2.82, -0.71, -0.72], "Hf37": [1.41, -2.68, 0.24], "O202": [2.85, -1.12, -0.25], "O107": [-0.44, -1.14, 2.89], "O187": [-1.36, -0.79, -2.77], "O106": [0.57, 1.19, 3.02], "O189": [1.97, -2.04, 2.08], "O120": [-2.95, -0.06, 2.04]}}, "change of HSE06's formation energy in a cell of twice the area, eV": -0.02}, {"charge": "0", "formation_energy_eV": {"HSE06": 0.0, "HISS": 0.0, "r²SCAN": 0.0}, "in_HSE06": {"net_spin_moment_mu_B": 0, "atoms": [{"atom": "O186", "bonds_angstrom": {"Hf32": 1.97, "Hf38": 1.998}, "bond_angles_degrees": [150.9], "iao_charge": -0.75, "iao_charge_in_the_clean_stack": -0.75}], "largest_move_of_a_host_atom_angstrom": {"within 5 Å": 0.0, "beyond": 0.0}, "included_correction_for_periodic_images_eV": 0.0, "near_atoms_angstrom": {"O186": [0.0, 0.0, 0.0], "Hf32": [0.31, 0.27, -1.93], "Hf38": [-0.89, 0.51, 1.71], "O63": [0.5, -1.89, -1.7], "O73": [-0.66, -2.52, 0.58], "O101": [-1.45, 2.2, 0.69], "Hf37": [1.33, -2.59, 0.22], "O221": [2.03, 1.32, -1.65], "O203": [-1.18, 1.7, -2.1], "O103": [-2.8, -0.68, -0.72], "Hf15": [-1.62, -2.23, -1.14], "O202": [2.84, -1.1, -0.27], "O107": [-0.45, -1.13, 2.9], "O187": [-1.35, -0.79, -2.76], "O106": [0.58, 1.19, 2.96], "O189": [1.96, -2.04, 2.06], "O120": [-2.91, -0.05, 1.98]}}, "change of HSE06's formation energy in a cell of twice the area, eV": 0.0}], "charges_tried_and_not_held": {"r²SCAN": {"+2": "the charge or a change of bonds went elsewhere in the stack", "+1": "a hole lay in the stack's own filled states, wholly or in part"}}, "agreement_of_the_functionals": {"formation_energies_of_one_sign": "3 of 3"}, "run_times": ["r²SCAN relaxation in our DFT code (225 atoms): 109 s on 16 vCPUs (AMD EPYC).", "search of the defect's forms with the learned potential PET-MAD, 2 runs (225 atoms): 135 to 242 s each on 16 vCPUs (AMD EPYC).", "r²SCAN single point with a search for lower states in our DFT code (225 atoms): 203 s on 16 vCPUs (AMD EPYC).", "r²SCAN rough single points on the proposed forms in our DFT code (225 atoms): 164 s on 16 vCPUs (Intel Xeon 6975P-C).", "r²SCAN relaxation in our DFT code, 6 runs (225 atoms): 11 to 29 s each on one H100.", "relaxations with a learned potential, and not DFT, 2 runs (225 atoms): 7 to 9 s each on one shared H100.", "r²SCAN single point with a search for lower states in our DFT code (225 atoms): 15 s on one H100.", "HSE06 relaxation in our DFT code (225 atoms): 633 s on 16 vCPUs (AMD EPYC).", "HSE06 single point with a search for lower states in our DFT code (225 atoms): 48 s on one H200.", "HSE06 relaxation in our DFT code, 9 runs (225 to 450 atoms): 15 to 250 s each on one H100.", "HSE06 single point with a search for lower states in our DFT code, 7 runs (225 atoms): 47 to 60 s each on one H100.", "HISS single point with a search for lower states in our DFT code, 4 runs (225 atoms): 64 to 83 s each on one H100.", "HISS single point with a search for lower states in our DFT code (225 atoms): 75 s on one H200.", "TASK single point with a search for lower states in our DFT code, 4 runs (225 atoms): 15 s each on one H100.", "TASK single point with a search for lower states in our DFT code (225 atoms): 191 s on 16 vCPUs (AMD EPYC)."]}